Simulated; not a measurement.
{"property": "core-level binding energies and their shifts (XPS)", "surface": "bare Cu(100)", "species": "SiH4 (silane), adsorbed whole. Its Si is bonded to 2 Cu of the surface; 2 of its H are each bonded to 1 Cu of the surface.", "structure_from": "r²SCAN+rVV10 in our DFT code relaxed it, after a search with a learned potential. It's the lowest structure found in which the adsorbate stays whole, but the search also met a lower product of a reaction. In that functional it lies at -0.78 eV from the clean slab and the free adsorbate.", "series": ["Core levels after adsorption of the hydrides of Si, P, S and Cl on bare Cu(100), changing the element", "Core levels after adsorption of the chlorosilanes on bare Cu(100), changing the number of Cl", "Core levels after adsorption of the methylsilanes on bare Cu(100), changing the number of methyl groups", "Core levels after adsorption of the dimethylaminosilanes on bare Cu(100), changing the number of amino groups", "Core levels after adsorption of the compounds SiX4 on bare Cu(100), changing the ligands", "Core levels after adsorption of the compounds MH4 on bare Cu(100), changing the central atom M", "Core levels after adsorption of SiH4 on bare Cu, changing the face"], "slab": "The slab was cut from the bulk crystal, with 4 atomic layers. The lowest 2 are held at the bulk's places. Here its cell has 64 Cu, Si and 4 H in all, on 1.01 nm², which makes 0.99 of the added species per nm².", "definition": "A binding energy is the energy that takes one electron out of that atom's core shell, with the other electrons relaxed and the nuclei held, as in the main line of an X-ray photoelectron spectrum (XPS). It counts from the Fermi level. For a shift from a gas, the clean face's work function is added. A shift is this line less the other, so that a positive one is a higher binding energy. Its initial-state part is the change in the depth of the shell's Kohn–Sham level without a hole, and its final-state part is the rest, which is negative where the hole is better screened. Satellites, multiplets and vibrations are left out.", "method": "Plane-wave PAW DFT in VASP 6.6.1, in r²SCAN, RPBE and PBEsol, all on that one structure, with a cutoff of 450 eV, real-space projectors, Gaussian smearing of 0.15 eV, a shifted 4×4 mesh, and the Coulomb kernel cut off across the vacuum. The PAW files are Cu, Si_GW and H. Each energy is the difference of two self-consistent total energies, with and without the hole (ΔSCF). The hole is spherical and has no spin, and the rest of the core is frozen. The runs have no spin. The electron goes to the Fermi level. Our own classical correction, for a charge and its mirror image with the calculated dipole, takes out the repulsion of the hole's periodic images. Charges are Bader's, from critic2, and count the hole's own. They're only a rough guide to a shift, since a hole makes its atom's basin swell, and the border between two atoms of one element moves easily. So a species' gain of Bader electrons overstates what the hole draws from the slab, most of all where its atom is bonded to the surface. A bond here is a distance within about 0.4 Å of the sum of two covalent radii.", "scale": "The calculation gives only differences, so each functional is made to match one measured line of each element, which no shift depends on: Si 2p3/2 at 107.1 eV in SiH4 gas (our estimate from the 107.3 eV that Ozaki et al., 2016 give for Si 2p, which we take for the doublet's centre); Cu 2p3/2 at 932.7 eV from the Fermi level in copper (as given by the X-Ray Data Booklet).", "known_errors": "Our lab check was on faces of metals, clean and with atoms or small molecules. r²SCAN missed 19 measured shifts of the substrate's own top atoms by 0.07 eV on average, or 20% of their mean size (RPBE by 0.06 eV and PBEsol by 0.06 eV), and by 0.1 at most, and had the right sign in 15 of the 15 of 0.2 eV or more. It missed 34 binding energies by 0.20 eV on average, or 0.05% (RPBE by 0.26 eV and PBEsol by 0.27 eV), and by 0.7 at most. In a change of those from one species or surface to another it missed by 0.29 eV, or 23% of the changes' mean size. That met our own marks. It had no case like this one, with such a species on this sort of substrate, so these values' errors may be larger. On the molecules by which we chose the PAW files, r²SCAN's shifts differed on average from those of all-electron PySCF, whose whole core relaxes, by 0.18 eV for Si (7%; 6 molecules; 0.11 eV in the final-state part alone) and 0.09 eV for Cu (16%; 3 molecules; 0.10 eV in the final-state part alone). In tests on Al, Cu or Ru, a line moved by 0.02 eV on average and 0.07 at most with the holes twice as far apart, at the same coverage (6 holes, in PBEsol); by 0.01 eV on average and 0.02 at most with a finer k-mesh (6 holes, in PBEsol); by 0.04 eV on average and 0.14 at most with a cutoff of 600 eV and exact projectors (6 holes, in r²SCAN). At the top of a tall species the holes' distance moved one by 0.11 eV. No thicker slab of a metal was tested. No shift of a surface species from a free molecule was checked against measurements, and such a one also has the error of the face's vacuum level. The lines are for this coverage, and include the field of the species in the other cells. In three PBEsol tests outside metals, a quarter of the coverage moved a line by 0.14 to 0.37 eV, or 14 to 27% of the species' change to the vacuum level. A line also depends on its structure: bonds 0.02 Å shorter moved one molecule's Hf 4f by 0.22 eV.", "substrate": {"about": "Its own lines are of a hole in a supercell of 64 atoms of the bulk crystal, at the slab's calculated lattice. The scales' crystals have lattices of their own, so even a pure metal's line can differ a little from the one that sets its scale.", "binding_energy_eV": {"Cu 2p3/2": {"r²SCAN": 932.8, "RPBE": 932.81, "PBEsol": 932.81}}, "clean_face's_work_function_eV": {"r²SCAN": 4.59, "RPBE": 4.37, "PBEsol": 4.68}, "work_function_with_the_species_in_r²SCAN_eV": 4.47}, "lines": [{"line": "Si 2p3/2", "atom": "Si1", "which_is": "Si in SiH4, bonded to 4 H, and to 2 Cu of the surface", "atoms_like_it_with_itself": 1, "bond_lengths_ang": {"H": [1.49, 1.49, 1.68, 1.68], "surface Cu": [2.35, 2.35]}, "height_over_the_clean_face's_outermost_heavy_atom_ang": 2.1, "binding_energy_eV": {"r²SCAN": 100.11, "RPBE": 100.13, "PBEsol": 100.12}, "shifts": [{"from": "free SiH4's Si bonded to 4 H", "eV": {"r²SCAN": -2.4, "RPBE": -2.59, "PBEsol": -2.29}, "initial-state_part_in_r²SCAN_eV": 1.11, "final-state_part_in_r²SCAN_eV": -3.51}], "in_r²SCAN": {"bader_charge_without_and_with_the_hole_e": [2.18, 0.99], "species'_gain_of_bader_electrons_with_the_hole": 0.97, "correction_for_the_hole's_images_already_included_eV": -0.01}}, {"line": "Cu 2p3/2", "atom": "Cu2", "which_is": "surface Cu bonded to H and 8 Cu, and to Si of the species", "atoms_like_it_with_itself": 2, "bond_lengths_ang": {"H": [1.61], "Cu": "2.51 to 2.56", "species Si": [2.35]}, "height_over_the_clean_face's_outermost_heavy_atom_ang": 0.1, "binding_energy_eV": {"r²SCAN": 933.19, "RPBE": 933.2, "PBEsol": 933.22}, "shifts": [{"from": "the substrate's own line", "eV": {"r²SCAN": 0.39, "RPBE": 0.39, "PBEsol": 0.4}, "initial-state_part_in_r²SCAN_eV": 0.52, "final-state_part_in_r²SCAN_eV": -0.13}], "in_r²SCAN": {"bader_charge_without_and_with_the_hole_e": [0.01, 0.5], "correction_for_the_hole's_images_already_included_eV": 0.0}}], "agreement_of_the_functionals": {"shifts_whose_sign_they_agree_on": 2, "shifts_whose_sign_they_disagree_on": 0, "their_mean_span": "0.16 eV, or 11% of the shifts' mean size"}, "clean_face's_top_atoms'_binding_energies_in_r²SCAN_eV": ["Cu bonded to 8 Cu, 0.0 Å deep: 932.43", "Cu bonded to 12 Cu, 1.7 Å deep: 932.76"], "structure": {"about": "In Å, with z along the outward normal. The atoms with lines are numbered, and the rest of the species and the slab's nearest atoms follow.", "cell_ang": [[10.07, 0.0, 0.0], [0.0, 10.07, 0.0], [0.0, 0.0, 19.0]], "atoms": ["Si1 0.00 0.00 0.00", "Cu2 0.00 -1.28 -1.98", "H 1.21 0.00 0.86", "H 0.00 -1.63 -0.41", "H 0.00 1.63 -0.41", "H -1.21 0.00 0.86", "Cu 0.00 1.28 -1.98", "Cu 0.00 -3.78 -2.08", "Cu -1.24 0.00 -3.79", "Cu -1.25 -2.51 -3.81", "Cu 1.23 0.00 -3.79", "Cu 1.25 -2.51 -3.81", "Cu 2.55 -1.26 -2.10", "Cu -2.55 -1.26 -2.10", "Cu 0.00 -6.28 -2.08", "Cu 2.55 1.26 -2.10", "Cu -2.55 1.26 -2.10", "Cu 2.51 -3.78 -2.10", "Cu -2.52 -3.78 -2.10"]}, "run_times": ["the ground state of a slab in VASP, in PBEsol and then RPBE and then r²SCAN (69 atoms): 1,965 s on 16 vCPUs (AMD EPYC).", "a core hole of a slab in VASP, in PBEsol and then RPBE and then r²SCAN, 2 runs (69 atoms): 1,164 to 1,395 s each on 16 vCPUs (AMD EPYC, Intel Xeon)."]}